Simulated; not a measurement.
{"formula": "TiV2Sb", "space_group": "Ama2", "property": "electric field gradients and quadrupole couplings", "method": {"name": "r²SCAN", "program": "dft", "known_error": "In our tests on 74 crystals, none a known magnet or with a U, 83 quadrupole couplings lay typically 10% from the measured ones, but small ones can be far off, and in four salts with nearly degenerate d orbitals Fe's Mössbauer splittings were mostly 1.6 to 3 times too large."}, "notes": ["The gradients are for atoms at rest. Vzz is the tensor's principal value of largest size. A coupling is the size of eQVzz/h, for the isotope's tabulated quadrupole moment Q (Stone, IAEA, INDC(NDS)-0833, 2021). A site's number counts its element's sites in the structure's order.", "Spin–orbit coupling is left out, which can move the gradients at and beside Sb. In our tests it moved some heavy elements' by next to nothing, and Bi's in Bi₂Se₃ by over half.", "The gradients are those of the magnetic state, whose order, uneven filling of the orbitals or slight distortion can give a site a gradient or an asymmetry that the structure's symmetry forbids. Where it makes a site's atoms differ, the largest is given. An NQR line leaves out the hyperfine field of that order, which would split it.", "The remaining notes are on the crystal's structure and ground state.", "r²SCAN can give a metal moments that are too large, or that the real one lacks, and can choose the wrong order."], "caution": "Some of these results are doubtful; see the notes after them.", "structure": {"cell": {"a": 5.025, "b": 7.093, "c": 7.12}, "sites": [["Ti", "4b", 0.25, 0.1275, 0], ["V", "4a", 0, 0, 0.3767], ["V", "4b", 0.25, 0.3766, 0.2524], ["Sb", "4b", 0.25, 0.2476, 0.6257]], "relaxed_in": "r²SCAN", "starting_structure": "a calculated one from the Open Quantum Materials Database"}, "values": {"sites": {"Ti": {"Vzz_1e21_V_per_m2": -1.79, "asymmetry": 0.41, "isotope": "49Ti", "quadrupole_coupling_size_MHz": 10.7, "highest_NQR_line_MHz": 2.26}, "V1": {"Vzz_1e21_V_per_m2": -2.14, "asymmetry": 0.21, "isotope": "51V", "quadrupole_coupling_size_MHz": 2.68, "highest_NQR_line_MHz": 0.573}, "V2": {"Vzz_1e21_V_per_m2": -1.04, "asymmetry": 0.65, "isotope": "51V", "quadrupole_coupling_size_MHz": 1.31, "highest_NQR_line_MHz": 0.267}, "Sb": {"Vzz_1e21_V_per_m2": 2.57, "asymmetry": 0.58, "Vzz_axis": "at 62° to its shortest bond (to V)", "isotope": "121Sb", "quadrupole_coupling_size_MHz": 33.8, "highest_NQR_line_MHz": 9.57}}}, "ground_state": {"method": "r²SCAN", "program": "dft", "energy_above_hull_meV_per_atom": 43, "magnetic_order": "antiferromagnetic"}, "notes_on_the_results": {"notes": ["By Löwdin's projections, Sb's p orbital along the axis of Vzz holds 1.28 electrons, and the two across it 1.29 each on average. These counts move charge from anions to cations, so they compare only between sites with like neighbours, and to about 0.03 electron. In our tests an imbalance of under 0.2 electron followed the gradient poorly.", "At Ti, V1 and V2, a coarser mesh of k-points may change the gradient by up to a quarter, or by 0.04 × 10²¹ V/m² where it is small."]}, "run_times": {"this_property": ["r²SCAN single point with electric field gradients, 2 runs (16 atoms, spin-polarised): 55 s (350 k-points) and 92 s (756 k-points) on 16 vCPUs (AMD EPYC).", "r²SCAN single point (16 atoms, 350 k-points, spin-polarised): 62 s on 16 vCPUs (AMD EPYC).", "Together these used 56 vCPU-minutes."]}}